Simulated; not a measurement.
{"formula": "Bi6TiV2O16", "space_group": "C2", "property": "dielectric response", "method": {"name": "r²SCAN perturbation theory, at 0 K", "program": "dft", "known_error": "In our tests of r²SCAN on salts of Pb or Bi, without spin–orbit coupling, the static permittivity was typically 17% from the measured one and up to 68% (12 crystals), and no electronic permittivity under 10 was compared with a measurement."}, "notes": ["r²SCAN can greatly overstate the polar distortion of a salt of Pb or Bi, and the frequencies and the static permittivity may then be well off.", "The indices and the reflectance, at normal incidence, hold well below the gap and above the vibrations, and the polarisability is by Clausius and Mossotti's relation. A single permittivity is a mean over directions, and the single index and the reflectance follow from the mean electronic permittivity. The principal indices are listed lowest first, and the birefringence is their spread.", "Tensors have x along a and y in the plane of a and b, and a Born tensor is that of the atom at its site's listed position, with a row for each direction of the field. An element's sites are numbered in the structure's order.", "The listed frequencies are harmonic, at Γ and transverse, with each degenerate set given once. Stability away from Γ wasn't calculated.", "The static permittivity is for a cell that keeps its shape, so it leaves out any part from a piezoelectric strain."], "structure": {"cell": {"a": 15.642, "b": 5.554, "c": 11.473, "beta": 133.17}, "sites": [["Bi", "4c", 0.0059, 0, 0.3481], ["Bi", "4c", 0.164, 0.4983, 0.6794], ["Bi", "4c", 0.1757, 0.5588, 0.0157], ["Ti", "2a", 0, 0.966, 0], ["V", "4c", 0.1341, 0.4544, 0.2794], ["O", "2b", 0, 0.2461, 0.5], ["O", "2b", 0, 0.7611, 0.5], ["O", "4c", 0.0443, 0.6943, 0.1606], ["O", "4c", 0.0575, 0.1956, 0.1632], ["O", "4c", 0.1468, 0.4368, 0.4359], ["O", "4c", 0.1468, 0.7355, 0.8224], ["O", "4c", 0.1473, 0.915, 0.0664], ["O", "4c", 0.1499, 0.2307, 0.8182], ["O", "4c", 0.263, 0.4749, 0.3267]], "relaxed_in": "r²SCAN", "starting_structure": "a guess, made by putting other elements into another crystal's structure, and relaxing or resizing it with learned potentials"}, "values": {"static_permittivity": 40.3, "electronic_permittivity": 5.44, "ionic_permittivity": 34.8, "refractive_index": 2.33, "principal_refractive_indices": [2.309, 2.309, 2.379], "birefringence": 0.07, "reflectance_below_the_gap": 0.16, "electronic_polarisability_Å3_per_formula_unit": 51.8, "static_permittivity_tensor": [[27.2, 0, 10.6], [0, 35.5, 0], [10.6, 0, 58.1]], "electronic_permittivity_tensor": [[5.34, 0, 0.06], [0, 5.33, 0], [0.06, 0, 5.65]], "born_charges_e": [{"site": "Bi1", "mean": 4.29, "tensor": [[3.65, 0.11, 0.31], [0.09, 4.45, -0.01], [-0.33, -0.09, 4.77]]}, {"site": "Bi2", "mean": 4.87, "tensor": [[4.11, -0.25, 0.38], [-0.29, 4.57, -0.25], [0.06, -0.04, 5.94]]}, {"site": "Bi3", "mean": 4.34, "tensor": [[4.24, -0.69, -0.55], [-0.12, 4.17, 0.11], [0.22, 0.04, 4.61]]}, {"site": "Ti", "mean": 6.65, "tensor": [[7.0, 0, 0.52], [0, 6.93, 0], [0.53, 0, 6.02]]}, {"site": "V", "mean": 4.28, "tensor": [[4.76, -0.23, -0.17], [0.14, 4.13, -0.15], [0.13, -0.1, 3.95]]}, {"site": "O1", "mean": -2.82, "tensor": [[-2.16, 0, -0.41], [0, -2.87, 0], [0.2, 0, -3.41]]}, {"site": "O2", "mean": -2.95, "tensor": [[-2.24, 0, -0.15], [0, -3.11, 0], [0.23, 0, -3.49]]}, {"site": "O3", "mean": -2.51, "tensor": [[-1.7, 0.42, -0.53], [0.45, -3.27, 1.76], [-0.56, 1.43, -2.55]]}, {"site": "O4", "mean": -2.68, "tensor": [[-1.29, -0.05, 0.25], [0.01, -3.98, -2.32], [0.2, -1.89, -2.77]]}, {"site": "O5", "mean": -2.12, "tensor": [[-2.33, -0.21, 1.82], [-0.25, -1.08, 0.03], [1.86, -0.04, -2.96]]}, {"site": "O6", "mean": -2.77, "tensor": [[-2.36, 0.05, 0.71], [0.47, -2.79, 0.19], [0.56, 0.51, -3.16]]}, {"site": "O7", "mean": -3.07, "tensor": [[-4.01, 1.02, -1.2], [0.73, -2.51, -0.48], [-1.25, -0.47, -2.68]]}, {"site": "O8", "mean": -2.69, "tensor": [[-2.4, -0.15, -0.4], [-0.51, -2.72, -0.21], [-0.71, 0.11, -2.96]]}, {"site": "O9", "mean": -2.39, "tensor": [[-3.97, 0, -0.61], [-0.2, -1.45, 0.07], [-0.65, 0.03, -1.74]]}], "infrared_active_frequencies_cm-1": [33, 47, 47, 56, 65, 73, 75, 77, 81, 81, 83, 86, 98, 101, 111, 112, 112, 126, 129, 134, 139, 146, 147, 157, 166, 167, 184, 211, 222, 232, 255, 259, 271, 272, 274, 279, 282, 298, 304, 306, 321, 330, 333, 341, 354, 363, 366, 377, 381, 395, 397, 409, 417, 429, 436, 442, 451, 455, 515, 519, 522, 559, 585, 622, 704, 729, 790, 827, 855, 890, 900, 906], "permittivity_that_each_adds": [0.32, 3.98, 0.94, 1.23, 0.0, 0.06, 9.39, 0.34, 0.54, 0.85, 1.05, 0.57, 1.74, 0.22, 3.45, 0.16, 0.06, 0.6, 0.13, 0.15, 0.03, 0.06, 0.05, 0.01, 0.01, 0.0, 0.02, 0.45, 0.04, 0.54, 0.63, 0.72, 0.12, 0.05, 0.0, 0.2, 0.69, 1.45, 0.0, 0.03, 0.11, 0.03, 0.75, 0.05, 0.09, 0.03, 0.0, 0.06, 0.06, 0.26, 0.3, 0.67, 0.0, 0.01, 0.07, 0.03, 0.43, 0.0, 0.0, 0.02, 0.04, 0.05, 0.02, 0.11, 0.06, 0.24, 0.2, 0.0, 0.16, 0.0, 0.05, 0.0], "other_optical_frequencies_cm-1": [], "highest_polar_longitudinal_frequency_cm-1": 939}, "ground_state": {"method": "r²SCAN", "program": "dft", "energy_above_hull_meV_per_atom": 0, "magnetic_order": "none"}, "notes_on_the_results": {"notes": ["Of the 34.8 that the ions add to the mean permittivity, 9.39 comes from the vibration at 75 cm⁻¹ (kinetic energy 55% Bi, 28% O and 13% V), 3.98 from that at 47 cm⁻¹ (50% Bi, 29% O and 15% V) and 3.45 from that at 111 cm⁻¹ (47% O, 29% Bi and 19% V). The lowest vibration that adds 0.1 or more is at 33 cm⁻¹ (73% O, 15% Bi and 12% V), and adds 0.32. The polar vibrations' mean frequency, weighted by what each adds and taken over inverse squares, is 77 cm⁻¹.", "The lowest optical vibration's kinetic energy is 73% O, 15% Bi and 12% V, and the highest one's 92% O.", "The remaining notes are on the crystal's structure and ground state.", "Without spin–orbit coupling, a wide gap in r²SCAN of an oxide of Bi is typically within about 10% of the measured edge of absorption."]}, "run_times": {"this_property": ["r²SCAN DFPT Γ-point phonons, permittivity and Born charges with their ground state (25 atoms, 45 k-points, further k-points of its own for the field's response): 2.5 min on 16 vCPUs (Intel Xeon).", "r²SCAN DFPT Γ-point phonons with their ground state (25 atoms, 160 k-points): 8.2 min on 16 vCPUs (Intel Xeon).", "Together these used 2.9 vCPU-hours."]}}